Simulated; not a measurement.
{"formula": "ScCoSn", "space_group": "P-62m", "property": "altermagnetism and spin splitting", "method": {"name": "r²SCAN", "program": "dft", "known_error": "Its classing of a given order agreed with a second analysis for all 137 antiferromagnets in our tests, so it is as sure as the calculated order and structure."}, "notes": ["The values leave out spin–orbit coupling.", "The remaining notes are on the crystal's structure and ground state.", "r²SCAN puts the magnetic metals Cr, Fe and Co too low in energy beside many of their compounds, so one that has been made can seem unstable, most of all where that element is among its competing phases.", "r²SCAN can give a metal moments that are too large, or that the real one lacks, and can choose the wrong order."], "caution": "The crystal's structure or ground state is in some doubt; see the notes after the results.", "structure": {"cell": {"a": 7.352, "c": 3.363}, "sites": [["Sc", "3f", 0.3914, 0, 0], ["Co", "1a", 0, 0, 0], ["Co", "2d", "1/3", "2/3", 0.5], ["Sn", "3g", 0.724, 0, 0.5]], "relaxed_in": "r²SCAN", "starting_structure": "a calculated one from the Alexandria database"}, "values": {"is_altermagnet": false, "largest_spin_moment_within_a_sphere_μB": 1.22}, "ground_state": {"method": "r²SCAN", "program": "dft", "energy_above_hull_meV_per_atom": 41, "magnetic_order": "antiferromagnetic"}, "notes_on_the_results": {"notes": ["In the calculated order, spins are parallel out to 3.36 Å, and opposed in 2/3 of the Co2–Co2 pairs at 4.24 Å and in 2/3 of the Co1–Co2 pairs at 4.57 Å. An element's sites are numbered as they come in the structure. The real crystal's pattern can be another.", "It isn't an altermagnet, since a translation takes one spin's atoms to the other's, which makes the two spins' bands the same at every k-point. None of the orders that were searched is one.", "The remaining notes are on the crystal's structure and ground state.", "Another structure of this formula, one from the Materials Project in space group Pnma, lies 18 meV per atom below the crystal.", "In its magnetic order, a distortion shifts atoms by up to 0.03 Å, which is averaged out in the structure that is given."]}}